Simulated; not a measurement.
{"formula": "LuY7O12", "space_group": "I2_12_12_1", "property": "relaxed structure and formation energy", "method": {"name": "r²SCAN", "program": "dft", "known_error": "On oxides and halides in our tests, it missed measured formation enthalpies by 0.07 eV per atom and volumes by 1% on average. Its competing phases and elements may have used one too. Put on one zero, their energies agreed within 0.13 meV per atom in nine of ten, but about one magnetic run in fifty ended in another state."}, "notes": ["A learned potential took the relaxation's first steps, and DFT finished it. No distortion of lower symmetry was looked for, except any that an order of spins or orbitals brings, so the crystal may be unstable against one.", "The hull is built from a list of measured and predicted phases of these elements, in the same method. Most of those were relaxed by a learned potential and then loosely by DFT, which in a few left the potential's cell as it was.", "In our tests the cohesive energies of 22 transition metals missed by 0.4 eV per atom on average, and a compound carries its elements' errors in proportion.", "A label such as Y1 counts that element's sites, in the structure's order.", "The formation energy is relative to hcp Lu (ferromagnetic in r²SCAN, unlike the real metal; the moments lower that metal by about 25 meV per Lu atom), hcp Y (ferromagnetic in r²SCAN, unlike the real metal; the moments lower that metal by about 40 meV per Y atom) and O₂ molecules.", "Our list of phases has no other structure of this formula, so none was compared.", "The gap in r²SCAN is typically 20 to 30% too narrow, by our tests."], "values": {"formation_energy_eV_per_atom": -3.869, "energy_above_hull_meV_per_atom": 1, "cohesive_energy_eV_per_atom": 7.23, "band_gap_eV": 4.54, "gap_is_direct": false, "least_direct_gap_eV": 4.56, "density_g_per_cm3": 5.55, "volume_Å3_per_atom": 14.8, "magnetic_order": "none", "dimensions_of_bonding": 3, "is_polar": false, "nearest_neighbours_Å": {"Lu–O": 2.21, "Y–O": 2.24}, "neighbours": {"Lu": "6 O (2 at 2.21, 2 at 2.22 and 2 at 2.31 Å)", "Y1, Y2, Y3, Y4, Y5 and Y6": "6 O at 2.24 to 2.34 Å", "O1 and O3": "1 Lu at 2.21 to 2.22 Å and 3 Y at 2.25 to 2.34 Å", "O2, O4 and O6": "4 Y at 2.24 to 2.33 Å", "O5": "3 Y (1 at 2.24, 1 at 2.26 and 1 at 2.27 Å) and 1 Lu at 2.31 Å"}, "shortest_distances_of_other_pairs_Å": {"Lu–Y": 3.49, "Y–Y": 3.49}, "lowest_mixture_of_other_formulas": [{"formula": "Y2O3", "space_group": "Ia-3", "share_of_atoms": 0.875, "formation_energy_eV_per_atom": -3.871, "structure_is_from": "the Materials Project"}, {"formula": "Lu2O3", "space_group": "Ia-3", "share_of_atoms": 0.125, "formation_energy_eV_per_atom": -3.86, "structure_is_from": "the Materials Project"}], "energy_above_that_mixture_meV_per_atom": 1}, "structure": {"cell": {"a": 10.577, "b": 10.575, "c": 10.584}, "sites": [["Lu", "4a", 0.033, 0, 0.25], ["Y", "4a", 0.5325, 0, 0.25], ["Y", "4b", 0.25, 0.0313, 0], ["Y", "4b", 0.25, 0.5325, 0], ["Y", "4c", 0, 0.25, 0.4664], ["Y", "4c", 0, 0.25, 0.9685], ["Y", "8d", 0.2485, 0.2502, 0.2491], ["O", "8d", 0.1069, 0.1487, 0.1215], ["O", "8d", 0.1101, 0.3478, 0.6199], ["O", "8d", 0.1181, 0.3929, 0.3466], ["O", "8d", 0.1205, 0.1093, 0.8487], ["O", "8d", 0.1512, 0.1199, 0.3894], ["O", "8d", 0.1518, 0.3796, 0.8912]], "relaxed_in": "r²SCAN", "before_relaxation": {"source": "a guess, made by putting other elements into another crystal's structure, and relaxing or resizing it with learned potentials", "space_group": "I2_12_12_1", "cell": {"a": 10.578, "b": 10.58, "c": 10.585}, "sites": [["Lu", "4a", 0.0324, 0, 0.25], ["Y", "4a", 0.5323, 0, 0.25], ["Y", "4b", 0.25, 0.0313, 0], ["Y", "4b", 0.25, 0.5322, 0], ["Y", "4c", 0, 0.25, 0.4666], ["Y", "4c", 0, 0.25, 0.969], ["Y", "8d", 0.2484, 0.2498, 0.2493], ["O", "8d", 0.1067, 0.1485, 0.1218], ["O", "8d", 0.11, 0.3479, 0.6199], ["O", "8d", 0.1181, 0.3927, 0.3466], ["O", "8d", 0.1204, 0.1094, 0.8488], ["O", "8d", 0.1511, 0.1197, 0.3896], ["O", "8d", 0.1518, 0.3794, 0.8913]]}}, "notes_on_the_results": {"notes": ["Through its 6 O, Lu shares edges with 6 Y, and corners with 6 Y. Through its 6 O, each Y shares edges with 0 to 2 Lu and 4 to 6 Y, and corners with 0 to 2 Lu and 4 to 6 Y (Y–O–Y 122 to 125°).", "The relaxed crystal is itself among the listed phases, one built by analogy with a form of TmY₇O₁₂.", "No moments survive from a start with parallel spins.", "The band gap is indirect, from a point near k = (0, 0, 0.38) to Γ. At their nearest, the two edges' k-points lie 0.23 Å⁻¹ apart. The least direct gap lies at Γ. Here k is in the reciprocal axes of the conventional cell."]}, "run_times": {"relaxation_and_ground_state": ["The learned potential PET-MAD, first guess at the structure, which DFT may not use (40 atoms): 13 s on 4 vCPUs (Intel Xeon).", "r²SCAN single point, 2 runs (40 atoms): 25 s (3×3×3 k-mesh, spin-polarised) and 29 s (72 k-points) on 16 vCPUs (AMD EPYC).", "r²SCAN relaxation (40 atoms, 3×3×3 k-mesh, 4 steps): 21 s on 16 vCPUs (AMD EPYC).", "r²SCAN single point with band energies, 3 runs (40 atoms, 3×3×3 k-mesh): from 24 s (bands at 15 k-points) to 38 s (bands at 37 k-points) on 16 vCPUs (AMD EPYC), summing to 90 s.", "Together these used 45 vCPU-minutes."]}}